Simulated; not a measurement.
{"guest": "Rh", "face": "δ-Ni₂Si(100)", "about": "Rh in place of Si, from the face inwards. That bears on whether it gathers at the face of a growing film of Ni2Si, or is buried in it. The face was cut from the crystal with a = 5.02, b = 3.71, c = 7.04 Å, with Ni outermost.", "method": "Plane-wave PAW DFT in VASP 6.6.1, with its usual datasets at 450 eV. rev-vdW-DF2 made the structures, from the proposals of the learned potential PET-MAD. RPBE, BEEF-vdW and r²SCAN+rVV10 are single points on those, with all lengths scaled to each one's own lattice. The face is an ideal one, in a small cell with no other defect, and energies are electronic unless they say otherwise. The slab is Ni40Si20, 11.9 Å thick with its lowest 24 atoms held, in a cell of 0.52 nm² by 25.6 Å. Its k-mesh is 3×3 for structures and 4×5 shifted for energies, which are extrapolated from a Gaussian smearing of 0.2 eV, and have a dipole correction. The slab's runs have no spin, and each state was tested for a magnet from one start in rev-vdW-DF2. As the clean slab relaxed, an atom moved by 0.44 Å from the ideal cut. Against rev-vdW-DF2's, lengths are +1.2% in RPBE, +0.7% in BEEF-vdW, -0.9% in r²SCAN+rVV10. The guest is counted from solid Rh, and the atom that it replaces from solid Si, which needn't be in equilibrium with this compound.", "search": "One Si atom was replaced in each of 3 of its planes. At each site, PET-MAD relaxed 32 starts up to 1.5 Å off the site, and DFT the lowest one or two that stayed within 2.4 Å of it and left the other atoms on theirs. Any structure in which whole planes of the film had slid was set aside, even if lower, since these values are for the unfaulted film. The guest may be lower between the atoms, on top of the face, or where a neighbour has filled the site, none of which is sought here, and nor is any barrier.", "known_errors": ["Our check against measurements, mostly quoted ones, had only lone atoms in pure metals, with no halogen and only two on a lattice site. It added the interstitials' zero-point energies. For the deepest H's energy against the enthalpy of solution in the bulk, in 14 cases (H), rev-vdW-DF2 was off by a mean 0.11 eV (24% of their mean size), and by 21% in the changes between them, which met our mark. The first figure is 42% in RPBE, 52% in BEEF-vdW and 23% in r²SCAN+rVV10. For the face's state against the deepest, beside the enthalpy of segregation, in 15 cases (C, S, Si and H), rev-vdW-DF2 was off by a mean 0.29 eV (23% of their mean size), and by 56% in the changes between them, which missed our mark. The first figure is 25% in RPBE, 25% in BEEF-vdW and 30% in r²SCAN+rVV10. Those on a lattice site were off by 0.70 eV (50%) and 0.75 eV (79%), against measurements that we had marked beforehand as weak.", "In random samples, the differences between a case's states and tops moved by a mean 0.01 eV (1% of their mean size) and at most 0.10 eV, in 174 cases, with two more k-points each way in rev-vdW-DF2. Lone atoms' formation energies then moved by a mean 0.01 eV (1% of their mean size) and at most 0.14 eV, in 171 cases. The Bader charges' grid wasn't tested.", "Our DFT code, a second code with its own datasets, differed on the energies between states and tops by a mean 0.02 eV (1% of their mean size) and at most 0.14 eV, in 122 cases, and in r²SCAN+rVV10 by a mean 0.02 eV (1% of their mean size) and at most 0.15 eV, in 122 cases. It didn't repeat the formation energies.", "On lattice sites, a larger slab moved those differences in rev-vdW-DF2 by a mean 0.11 eV (13% of their mean size) and at most 0.53 eV, in 18 cases, and the formation energies by a mean 0.09 eV (5% of their mean size) and at most 0.59 eV, in 20 cases.", "Between the atoms, a larger slab moved those differences in rev-vdW-DF2 by a mean 0.08 eV (4% of their mean size) and at most 0.37 eV, in 9 cases, and the formation energies by a mean 0.05 eV (4% of their mean size) and at most 0.20 eV, in 9 cases.", "With three times the starts, on the same potential, 1 of 119 states and 1 of 15 tops were new or over 0.05 eV lower."], "sites": [{"site_under_the_outermost_atoms_Å": 0.6, "the_guest_lies": "in the site", "formation_energy_eV": {"rev-vdW-DF2": 2.33, "RPBE": 2.19, "BEEF-vdW": 2.2, "r²SCAN+rVV10": 2.56, "range": "0.37 eV, 16% of their mean size", "signs": "agree"}, "energy_over_that_at_3.5_Å_eV": {"rev-vdW-DF2": -0.18, "RPBE": -0.18, "BEEF-vdW": -0.23, "r²SCAN+rVV10": -0.19, "range": "0.05 eV, 26% of their mean size", "signs": "agree"}, "in_rev-vdW-DF2": {"move_off_the_site_Å": 0.61, "height_over_the_clean_face's_outermost_atoms_Å": -1.21, "nearest_neighbours_Å": {"Ni": [2.4, 2.4, 2.44, 2.46, 2.46, 2.52, 2.52, 2.57, 2.65], "Si": [2.55]}, "bader_charge_e": -0.34, "largest_move_of_a_film_atom_Å": 0.37, "it_and_its_neighbours_Å": "Rh 0.00 0.00 -1.21; Ni 0.34 2.30 -0.63; Ni 2.09 -1.02 -0.63; Ni -2.16 -1.14 -1.10; Ni -1.89 1.07 -0.06; Ni -0.18 -2.17 -0.06; Ni 0.67 -2.12 -2.40; Ni -1.37 1.75 -2.40; Si -1.40 -0.74 -3.21; Ni 2.20 1.16 -1.83; Ni 0.53 0.28 -3.79"}}, {"site_under_the_outermost_atoms_Å": 3.1, "the_guest_lies": "in the site", "formation_energy_eV": {"rev-vdW-DF2": 2.49, "RPBE": 2.25, "BEEF-vdW": 2.3, "r²SCAN+rVV10": 2.68, "range": "0.43 eV, 18% of their mean size", "signs": "agree"}, "energy_over_that_at_3.5_Å_eV": {"rev-vdW-DF2": -0.02, "RPBE": -0.12, "BEEF-vdW": -0.13, "r²SCAN+rVV10": -0.07, "range": "0.11 eV, of values near zero", "signs": "too near zero to tell"}, "in_rev-vdW-DF2": {"move_off_the_site_Å": 0.2, "height_over_the_clean_face's_outermost_atoms_Å": -2.91, "nearest_neighbours_Å": {"Ni": [2.4, 2.45, 2.45, 2.51, 2.51, 2.53, 2.55, 2.59, 2.67, 2.67], "Si": [2.42]}, "bader_charge_e": -0.4, "largest_move_of_a_film_atom_Å": 0.74, "it_and_its_neighbours_Å": "Rh 0.00 0.00 -2.91; Ni 2.11 1.11 -3.12; Si 1.24 0.66 -0.94; Ni -2.03 1.01 -3.85; Ni -0.31 -2.25 -3.85; Ni 1.09 -1.85 -1.60; Ni -0.91 1.94 -1.60; Ni -0.74 -0.39 -0.52; Ni -2.20 -1.16 -2.37; Ni -0.36 -0.19 -5.47; Ni 0.18 2.22 -4.38; Ni 1.93 -1.11 -4.38"}}, {"site_under_the_outermost_atoms_Å": 3.5, "the_guest_lies": "in the site", "formation_energy_eV": {"rev-vdW-DF2": 2.5, "RPBE": 2.37, "BEEF-vdW": 2.43, "r²SCAN+rVV10": 2.75, "range": "0.38 eV, 15% of their mean size", "signs": "agree"}, "in_rev-vdW-DF2": {"move_off_the_site_Å": 0.26, "height_over_the_clean_face's_outermost_atoms_Å": -3.78, "nearest_neighbours_Å": {"Ni": [2.41, 2.45, 2.45, 2.46, 2.46, 2.46, 2.5, 2.58, 2.66, 2.66], "Si": [2.62]}, "bader_charge_e": -0.33, "largest_move_of_a_film_atom_Å": 0.29, "it_and_its_neighbours_Å": "Rh 0.00 0.00 -3.78; Ni 2.12 1.12 -3.55; Ni 1.46 -1.62 -4.89; Ni -0.51 2.12 -4.89; Ni -0.35 -0.19 -1.35; Ni -0.30 -2.27 -2.89; Ni -2.05 1.03 -2.89; Ni -2.16 -1.14 -4.36; Ni -0.42 -0.22 -6.31; Si 1.52 0.80 -5.76; Ni 0.17 2.24 -2.35; Ni 1.95 -1.12 -2.35"}}], "doubts": ["Some of these results are doubtful; see the notes after them."], "notes_on_the_results": {"doubts": ["The clean slab may be a magnet, as its test with spin gave no usable energy.", "The state at 3.1 Å has a whole plane of the film shifted sideways by 0.4 Å, so its energy may depend on the slab's size."]}, "run_times": ["rev-vdW-DF2 single points on a crystal at several volumes in VASP, 3 runs (1 to 12 atoms): 361 to 1,033 s each on 16 vCPUs (AMD EPYC).", "RPBE single points on a crystal at several volumes in VASP, 3 runs (1 to 12 atoms): 23 to 621 s each on 16 vCPUs (AMD EPYC, Intel Xeon).", "BEEF-vdW single points on a crystal at several volumes in VASP, 3 runs (1 to 12 atoms): 242 to 1,097 s each on 16 vCPUs (AMD EPYC, Intel Xeon).", "r²SCAN+rVV10 single points on a crystal at several volumes in VASP, 3 runs (1 to 12 atoms): 82 to 1,146 s each on 16 vCPUs (AMD EPYC).", "a search with the learned potential PET-MAD, 4 runs (60 atoms): 59 to 127 s each on 16 vCPUs (AMD EPYC).", "rev-vdW-DF2 relaxation of a slab in VASP, with the learned potential PET-MAD choosing the steps, 6 runs (60 atoms): 646 to 1,912 s each on 16 vCPUs (AMD EPYC, Intel Xeon).", "rev-vdW-DF2 single point on a slab in VASP, with Bader's charges by critic2, 8 runs (60 atoms): 460 to 1,439 s each on 16 vCPUs (AMD EPYC, Intel Xeon).", "RPBE, BEEF-vdW and r²SCAN+rVV10 single points on a slab in VASP, 4 runs (60 atoms): 1,856 to 6,242 s each on 16 vCPUs (AMD EPYC, Intel Xeon).", "rev-vdW-DF2 test for spin in VASP, 4 runs (60 atoms): 5,848 to 9,548 s each on 16 vCPUs (AMD EPYC, Intel Xeon)."]}